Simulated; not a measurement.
{"formula": "Hf4FeGa3", "space_group": "Pmm2", "property": "relaxed structure and formation energy", "method": {"name": "r²SCAN", "program": "dft", "known_error": "On magnetic metals in our tests, it missed measured formation enthalpies by 0.08 eV per atom and volumes by 2% on average. Its competing phases and elements may have used any of our builds. Put on one zero, their energies agreed within 0.13 meV per atom in nine of ten, but about one magnetic run in fifty ended in another state."}, "notes": ["A learned potential took the relaxation's first steps, and DFT finished it. No distortion of lower symmetry was looked for, except any that an order of spins or orbitals brings, so the crystal may be unstable against one.", "The values with spin–orbit coupling rest on a further run, with no atom moved and the spins started along c. All the others leave it out.", "The hull is built from a list of measured and predicted phases of these elements, in the same method. Most of those were relaxed by a learned potential and then loosely by DFT, which in a few left the potential's cell as it was.", "In our tests the cohesive energies of 22 transition metals missed by 0.4 eV per atom on average, and a compound carries its elements' errors in proportion.", "The states at the Fermi level are averaged over about 0.1 eV.", "A label such as Hf1 counts that element's sites, in the structure's order.", "The formation energy is relative to hcp Hf, ferromagnetic bcc Fe and α-Ga.", "Our list of phases has no other structure of this formula, so none was compared.", "r²SCAN puts the magnetic metals Cr, Fe and Co too low in energy beside many of their compounds, so one that has been made can seem unstable, most of all where that element is among its competing phases. In our tests, the formation energies of CoSb, Co₂P, Zr₂Co, HfCo₂, FeGe, FeSi and Cr₃Si lay about 0.1 to 0.2 eV per atom above measured ones, but those of Pt's alloys with Cr or Fe (CrPt₃, FePt, FePt₃ and Fe₃Pt) lay about as far below.", "r²SCAN can give a metal moments that are too large, or that the real one lacks, and can choose the wrong order."], "values": {"formation_energy_eV_per_atom": -0.425, "energy_above_hull_meV_per_atom": 92, "cohesive_energy_eV_per_atom": 5.25, "band_gap_eV": 0.0, "states_at_fermi_level_per_eV_per_atom": 0.61, "unenhanced_sommerfeld_coefficient_mJ_per_K2_per_mol_of_atoms": 1.45, "density_g_per_cm3": 11.26, "volume_Å3_per_atom": 18.05, "magnetic_order": "antiferromagnetic", "kind_of_order_is_decided_in_this_method": true, "net_moment_μB_per_formula_unit": 0.0, "formation_energy_with_spin_orbit_eV_per_atom": -0.427, "band_gap_with_spin_orbit_eV": 0.0, "states_at_fermi_level_with_spin_orbit_per_eV_per_atom": 0.61, "dimensions_of_bonding": 3, "is_polar": true, "nearest_neighbours_Å": {"Ga–Ga": 2.49, "Fe–Ga": 2.52, "Hf–Fe": 2.62, "Hf–Ga": 2.75}, "neighbours": {"Hf1": "1 Fe at 2.62 Å, 6 Ga (4 at 2.79 and 2 at 3.02 Å) and 8 Hf (4 at 3.37, 2 at 3.62 and 2 at 3.72 Å)", "Hf2": "7 Ga (5 at 2.77 and 2 at 2.95 Å) and 8 Hf (4 at 3.41, 2 at 3.62 and 2 at 3.72 Å)", "Hf3": "5 Ga (4 at 2.75 and 1 at 2.82 Å), 2 Fe at 2.94 Å and 8 Hf (4 at 3.41, 2 at 3.43 and 2 at 3.72 Å)", "Hf4": "4 Fe at 2.73 Å, 3 Ga (1 at 2.84 and 2 at 2.88 Å) and 6 Hf (4 at 3.37 and 2 at 3.43 Å)", "Fe": "2 Ga at 2.52 Å and 7 Hf (1 at 2.62, 4 at 2.73 and 2 at 2.94 Å)", "Ga1": "2 Fe at 2.52 Å and 7 Hf (4 at 2.75, 1 at 2.77 and 2 at 2.88 Å)", "Ga2 and Ga3": "2 Ga at 2.49 Å (101° apart) and 7 Hf at 2.77 to 3.02 Å"}, "shortest_distances_of_other_pairs_Å": {"Fe–Fe": 3.72}, "lowest_mixture_of_other_formulas": [{"formula": "HfGa", "space_group": "I4_1/amd", "share_of_atoms": 0.562, "formation_energy_eV_per_atom": -0.604, "structure_is_by_analogy": true}, {"formula": "Hf5Ga3", "space_group": "P6_3/mcm", "share_of_atoms": 0.25, "formation_energy_eV_per_atom": -0.513, "structure_is_from": "the Materials Project"}, {"formula": "HfFe2", "space_group": "Fd-3m", "share_of_atoms": 0.188, "formation_energy_eV_per_atom": -0.256, "structure_is_from": "the Materials Project"}], "energy_above_that_mixture_meV_per_atom": 92}, "structure": {"cell": {"a": 3.724, "b": 3.843, "c": 10.087}, "sites": [["Hf", "1a", 0, 0, 0], ["Hf", "1b", 0, 0.5, 0.3047], ["Hf", "1c", 0.5, 0, 0.5145], ["Hf", "1d", 0.5, 0.5, 0.7963], ["Fe", "1a", 0, 0, 0.7405], ["Ga", "1b", 0, 0.5, 0.579], ["Ga", "1c", 0.5, 0, 0.2351], ["Ga", "1d", 0.5, 0.5, 0.0778]], "relaxed_in": "r²SCAN", "before_relaxation": {"source": "a calculated one from the Alexandria database", "space_group": "Pmm2", "cell": {"a": 3.403, "b": 4.101, "c": 10.33}, "sites": [["Hf", "1a", 0, 0, 0], ["Hf", "1b", 0, 0.5, 0.3313], ["Hf", "1c", 0.5, 0, 0.53], ["Hf", "1d", 0.5, 0.5, 0.8122], ["Fe", "1a", 0, 0, 0.7553], ["Ga", "1b", 0, 0.5, 0.5995], ["Ga", "1c", 0.5, 0, 0.2484], ["Ga", "1d", 0.5, 0.5, 0.0927]]}}, "notes_on_the_results": {"notes": ["The HfGa in the mixture lies 29 meV per atom below a measured form, which is in space group Pbcm (COD 1522450)."]}, "run_times": {"relaxation_and_ground_state": ["The learned potential PET-OMat, first guess at the structure, which DFT may not use (8 atoms): 13 s on 4 vCPUs (AMD EPYC).", "r²SCAN single point, 12 runs (8 atoms): from 33 s (324 k-points, light settings) to 71 s (336 k-points, spin-polarised, light settings) on 4 vCPUs (Intel Xeon), summing to 12 min.", "r²SCAN single point, 17 runs (spin-polarised): from 25 s (16 atoms, 168 k-points, light settings) to 2.5 min (32 atoms, 70 k-points, light settings) on 16 vCPUs, summing to 16 min.", "r²SCAN relaxation, 5 runs (spin-polarised): from 17 s (8 atoms, 288 k-points, 3 steps) to 4.0 min (16 atoms, 144 k-points, 11 steps) on 16 vCPUs, summing to 9.2 min.", "r²SCAN single point (8 atoms, 288 k-points, spin-polarised, light settings): 2.2 min on 4 vCPUs (Intel Xeon).", "r²SCAN single point with band energies (16 atoms, 300 k-points, bands at 158 k-points, spin-polarised): 3.9 min on 16 vCPUs (Intel Xeon).", "r²SCAN single point with density of states (16 atoms, 72 k-points, 576-point k-mesh for the density of states, spin-polarised): 51 s on 16 vCPUs (Intel Xeon).", "r²SCAN+SOC single point with density of states (16 atoms, 72 k-points, 576-point k-mesh for the density of states): 6.7 min on 16 vCPUs (Intel Xeon).", "Together these used 11 vCPU-hours."]}}